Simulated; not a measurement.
{"formula": "PtAgAu3", "space_group": "C2/c", "property": "electric field gradients and quadrupole couplings", "method": {"name": "r²SCAN", "program": "dft", "known_error": "These runs use's own PAW data, which differ from the ground state's."}, "notes": ["The gradients are for atoms at rest. Vzz is the tensor's principal value of largest size. A coupling is the size of eQVzz/h, for the isotope's tabulated quadrupole moment Q (Stone, IAEA, INDC(NDS)-0833, 2021). A site's number counts its element's sites in the structure's order.", "Spin–orbit coupling is left out, which can move the gradients at and beside Pt and Au. In our tests it moved some heavy elements' by next to nothing, and Bi's in Bi₂Se₃ by over half.", "We haven't compared a gradient at Pt with measurement, so the known error doesn't cover it."], "caution": "Some of these results are doubtful; see the notes after them.", "structure": {"cell": {"a": 4.932, "b": 14.536, "c": 4.933, "beta": 106.46}, "sites": [["Pt", "4e", 0, 0.1483, 0.25], ["Ag", "4e", 0, 0.3478, 0.25], ["Au", "4e", 0, 0.5526, 0.25], ["Au", "4e", 0, 0.7513, 0.25], ["Au", "4e", 0, 0.9502, 0.25]], "relaxed_in": "r²SCAN", "starting_structure": "a calculated one from the Alexandria database"}, "values": {"sites": {"Pt": {"Vzz_1e21_V_per_m2": -1.63, "asymmetry": 0.64}, "Ag": {"Vzz_1e21_V_per_m2": -1.89, "asymmetry": 0.47}, "Au1": {"Vzz_1e21_V_per_m2": -7.27, "asymmetry": 0.42, "Vzz_axis": "at 30° to its shortest bond (to Pt)", "isotope": "197Au", "quadrupole_coupling_size_MHz": 96.1, "highest_NQR_line_MHz": 49.4}, "Au2": {"Vzz_1e21_V_per_m2": 1.37, "asymmetry": 0.39, "Vzz_axis": "towards a neighbouring Au", "isotope": "197Au", "quadrupole_coupling_size_MHz": 18.2, "highest_NQR_line_MHz": 9.3}, "Au3": {"Vzz_1e21_V_per_m2": 8.04, "asymmetry": 0.09, "Vzz_axis": "at 85° to its shortest bond (to Pt)", "isotope": "197Au", "quadrupole_coupling_size_MHz": 106, "highest_NQR_line_MHz": 53.2}}}, "ground_state": {"method": "r²SCAN", "program": "dft", "energy_above_hull_meV_per_atom": 26, "magnetic_order": "none"}, "notes_on_the_results": {"notes": ["By Löwdin's projections in the DFT code, Au1's d orbitals hold 9.77 electrons, and dxy + dx²−y² − (dxz + dyz)/2 − dz² is +0.02, with z along the axis of Vzz; Au2's d orbitals hold 9.76 electrons, and dxy + dx²−y² − (dxz + dyz)/2 − dz² is −0.01, with z along the axis of Vzz; Au3's d orbitals hold 9.75 electrons, and dxy + dx²−y² − (dxz + dyz)/2 − dz² is −0.02, with z along the axis of Vzz. These counts move charge from anions to cations, so they compare only between sites with like neighbours, and to about 0.03 electron. A positive imbalance makes Vzz more positive, but uneven p orbitals, which aren't counted, often outweigh it.", "The gradient at Pt is what is left of large parts that cancel.", "The gradient at Au1, Au2 and Au3 is less sure than the known error says. Those of linear gold(I) were 11 to 38% too small, and those of square-planar gold(III) up to 1.9 mm/s off, most of all where the measured one is near zero.", "At Pt and Ag, a coarser mesh of k-points may change the gradient by up to a quarter, or by 0.04 × 10²¹ V/m² where it is small."]}, "run_times": {"this_property": ["r²SCAN single point with electric field gradients (10 atoms, 2,673 k-points): 96 s on 16 vCPUs (Intel Xeon).", "r²SCAN single point with electric field gradients on a coarser k-mesh as a check (10 atoms, 1,176 k-points): 54 s on 16 vCPUs (Intel Xeon).", "r²SCAN single point (10 atoms, 600 k-points): 41 s on 16 vCPUs (Intel Xeon).", "Together these used 51 vCPU-minutes."]}}